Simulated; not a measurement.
{"what": "The passage of one Al atom through graphene with a four-atom hole (one C and its three neighbours) whose 6 rim atoms each carry one H.", "series": ["Metals through graphene with a four-atom hole (one C and its three neighbours) whose 6 rim atoms each carry one H (the metal changes)", "Al through openings in graphene (the opening changes)"], "method": "Plane-wave PAW DFT in our DFT code, with a smooth cutoff about 510 eV, Gaussian smearing of 0.05 eV, a dipole correction and a search for lower electronic states at each minimum and top. Structures, and every value that names no other method, are from r²SCAN+rVV10 on a shifted 2×2 k-mesh, at its own lattice constant. The values of HSE06+rVV10, rev-vdW-DF2, RPBE are single points at those structures, and not their own minima or saddles. HSE06's rVV10 has our DFT code's own fitted damping. RPBE has no dispersion. Each value under energies includes the change that r²SCAN+rVV10 gave on a shifted 4×4 k-mesh. The periodic cell is neutral, with one guest, and the sheet free-standing, with no substrate, metal film or field. Energies are static, with no zero-point or thermal terms, and with collinear spin and no spin–orbit coupling.", "search": "The learned potential PET-MAD-S 1.6 proposed the structures: it dropped the atom on up to ten spots of each face (or of one, where they're alike) and put it at 16 random places in the sheet, all within 3.0 Å of the defect's middle, and relaxed 3 ways through, of which 1 had its minima relaxed in DFT. The minima and tops given here were then relaxed in r²SCAN+rVV10, with every atom free and the cell fixed, the tops by a climbing elastic band. The atom was also dropped into the widest channel in r²SCAN+rVV10 itself. The path is the lowest over all those hops, which may be joined through copies by symmetry. Hops that looked far lower than the highest weren't climbed. No path was tried on which the atom stays behind in place of one of the sheet's, so a lower route may exist. The landings and the path were chosen on the coarser k-mesh. In choosing the deepest minimum, one more within 0.15 eV of the lowest was also compared on the finer one.", "lab_check": "The barriers are unchecked, as we found no measured one for a metal's passage through a known opening. Against related measurements, mostly on supported sheets or bulk crystals, r²SCAN+rVV10 missed two of our marks. Taking a top under the free atom's energy plus 0.3 eV as passable, it gave 4 of 5 reported outcomes (3 of them inferred with DFT's help), but not the only one that was blocked, Au at bilayer silica. For K on graphene it gave a binding 46% (0.46 eV) stronger, and a height just over 7% lower, than those on graphite, against marks of 25% and 7%. It met our marks on 6 bond lengths in graphene's holes (1.2% off on average; 4 are EXAFS fits of N-doped carbon powders) and on adatoms' sites and magnetism (5 of 6 right, but not Co's site).", "known_errors": "The search can miss a lower path or minimum. A second one, with other random starts and twice the effort, moved 5 of 58 random cases' barriers by over 0.1 eV: one down by 0.4 eV (53%), and four up by 8 to 14%. Another learned potential led DFT to a barrier over 0.1 eV lower in 2 of 27 (by 4 to 5%), and to such a deeper minimum in 1 of 28 (by 7% of its binding). Cells about twice as large moved 10 barriers by 0.05 eV on average (1.5% of their mean, but 45% of the smallest), and their binding energies by up to 7%, though the cases that depend most on the k-mesh weren't among them. In 4 cases VASP, on the same structures, differed by up to 0.02 eV in the barrier (at most 8%) and up to 0.13 eV in the binding energy (29% of that one).", "definitions": "A minimum counts if the guest has pulled none of the sheet's atoms from its place and lies within 3.8 Å of the defect's axis, or else only where no other was found. A landing is the lowest such one that an atom dropped from that side relaxed into, which can lie within the sheet, or at which the proposed paths stopped at over 0.5 Å from the middle on that side, if the way from there has the same top. A barrier is the path's top over that landing, so it leaves out the energy to get away again afterwards. The binding energy is the free atom's and the empty sheet's, less that of the deepest minimum that counts, which needn't lie on the path. A height is over the sheet's middle plane, as that lies about the atom. The solid metal is fcc Al.", "empty_sheet": {"cell": "C68H6", "unstrained_lattice_constant_A": 2.455, "faces_are_alike": true, "widest_straight_channel_radius_to_the_nuclei_A": 1.66, "buckling_A": 1.85, "cell_moment_muB": {"r²SCAN+rVV10": 2.0, "HSE06+rVV10": 2.0, "rev-vdW-DF2": 2.0, "RPBE": 2.0}, "work_function_of_the_upper_face_eV": 4.23, "about": "This is the lowest form that was found from starts near the plain cut. One whose atoms have hopped to other sites could be lower.", "largest_move_as_the_opening_relaxed_A": 1.59}, "free_atom_moment_muB": {"r²SCAN+rVV10": 1.0, "HSE06+rVV10": 1.0, "rev-vdW-DF2": 1.0, "RPBE": 1.0}, "energies": {"barrier_from_above_eV": {"r²SCAN+rVV10": 1.22, "HSE06+rVV10": 1.3, "rev-vdW-DF2": 1.34, "RPBE": 1.28}, "binding_energy_eV": {"r²SCAN+rVV10": 1.95, "HSE06+rVV10": 2.08, "rev-vdW-DF2": 2.05, "RPBE": 1.55}, "top_over_the_free_atom_eV": {"r²SCAN+rVV10": -0.73, "HSE06+rVV10": -0.78, "rev-vdW-DF2": -0.72, "RPBE": -0.26}, "deepest_minimum_over_the_solid_metal_eV": {"r²SCAN+rVV10": 1.78}, "top_over_the_solid_metal_eV": {"r²SCAN+rVV10": 3.01}, "deepest_minimum_over_an_adatom_on_the_perfect_sheet_eV": {"r²SCAN+rVV10": -0.88, "HSE06+rVV10": -0.94, "rev-vdW-DF2": -0.91, "RPBE": -0.9}, "top_over_an_adatom_on_the_perfect_sheet_eV": {"r²SCAN+rVV10": 0.34, "HSE06+rVV10": 0.36, "rev-vdW-DF2": 0.43, "RPBE": 0.38}}, "agreement": {"barrier_from_above": "The 4 functionals span 0.12 eV (10% of r²SCAN+rVV10's value), and agree on the sign.", "binding_energy": "The 4 functionals span 0.53 eV (27% of r²SCAN+rVV10's value), and agree on the sign.", "top_over_the_free_atom": "The 4 functionals span 0.52 eV (71% of r²SCAN+rVV10's value), and agree on the sign."}, "rates": {"about": "log₁₀ of the passages a second of an atom at the upper landing, by Arrhenius's law with an assumed, and not calculated, attempt frequency of 10¹³ per second. It leaves out getting away on the far side, and the atom's leaving by easier ways.", "at_100_C": {"r²SCAN+rVV10": -3.5, "HSE06+rVV10": -4.6, "rev-vdW-DF2": -5.1, "RPBE": -4.3, "spread_in_decades": 1.6}, "at_400_C": {"r²SCAN+rVV10": 3.9, "HSE06+rVV10": 3.3, "rev-vdW-DF2": 3.0, "RPBE": 3.4, "spread_in_decades": 0.9}}, "landing_from_above": {"height_A": 1.74, "nearest_neighbours_A": {"C": [2.4, 2.41, 2.48, 2.49, 2.56]}, "guest_hirshfeld_moment_muB": 0.01, "guest_bader_charge_e": 0.81, "largest_move_of_a_sheet_atom_A": 1.67, "cell_moment_muB": {"r²SCAN+rVV10": 1.0, "HSE06+rVV10": 1.0, "rev-vdW-DF2": 0.99, "RPBE": 1.0}, "work_function_of_the_upper_face_eV": 4.39}, "top_of_the_path": {"height_A": 0.01, "nearest_neighbours_A": {"C": [1.97, 1.97]}, "guest_hirshfeld_moment_muB": 0.46, "guest_bader_charge_e": 1.59, "largest_move_of_a_sheet_atom_A": 1.31, "cell_moment_muB": {"r²SCAN+rVV10": 1.0, "HSE06+rVV10": 1.0, "rev-vdW-DF2": 1.0, "RPBE": 1.0}, "work_function_of_the_upper_face_eV": 4.08, "energy_of_bending_the_sheet_alone_eV": 2.76}, "path": {"about": "From above to below, in r²SCAN+rVV10, without the finer mesh. Energies count from the landing from above, and the images' include the smearing's entropy.", "steps": [{"minimum_eV": 0.0, "height_A": 1.74, "nearest_neighbours_A": {"C": [2.4, 2.41, 2.48, 2.49, 2.56]}}, {"hop": "climbed", "top_eV": 1.25, "images_height_A": [1.74, 1.84, 1.85, 1.81, 1.6, 1.55], "images_eV": [0.0, 0.22, 0.32, 0.4, 1.25, 0.91], "images_cell_moment_muB": [1.0, 1.0, 1.0, 1.0, 1.0, 1.0]}, {"minimum_eV": 0.91, "height_A": 1.55, "nearest_neighbours_A": {"C": [2.05, 2.25]}}, {"hop": "climbed", "top_eV": 1.25, "images_height_A": [1.55, 1.01, 0.01, -0.69, -1.22, -1.55], "images_eV": [0.91, 1.03, 1.25, 1.13, 0.98, 0.91], "images_cell_moment_muB": [1.0, 1.0, 1.0, 1.0, 1.0, 1.0]}, {"minimum_eV": 0.91, "height_A": -1.55, "nearest_neighbours_A": {"C": [2.05, 2.25]}}, {"hop": "a copy of another by symmetry", "top_eV": 1.25, "images_height_A": [-1.55, -1.6, -1.81, -1.85, -1.84, -1.74], "images_eV": [0.91, 1.25, 0.4, 0.32, 0.22, 0.0], "images_cell_moment_muB": [1.0, 1.0, 1.0, 1.0, 1.0, 1.0]}, {"minimum_eV": 0.0, "height_A": -1.74, "nearest_neighbours_A": {"C": [2.4, 2.41, 2.48, 2.49, 2.56]}}], "crosses_this_far_from_the_axis_A": 1.1}, "structures": {"about": "Cartesian positions in Å, from r²SCAN+rVV10, of the guest and of 24 of the sheet's atoms about its way.", "cell": [[14.728, 0.0, 0.0], [-7.364, 12.755, 0.0], [0.0, 0.0, 14.0]], "empty": ["C -1.37 2.21 0.92", "C -1.26 3.55 0.54", "C 1.23 -2.29 -0.92", "C 2.45 -2.87 -0.54", "C 2.52 0.05 -0.02", "C 3.68 -0.70 -0.20", "C 1.30 2.16 0.02", "C 2.51 1.45 0.00", "C 1.24 3.54 0.20", "C -3.67 -0.69 0.25", "C -3.65 -2.11 0.00", "C -2.43 -2.83 -0.25", "C -2.55 0.05 0.67", "C -3.72 2.15 0.33", "C -2.54 1.46 0.68", "C 0.00 -4.30 -0.33", "C -1.23 -2.23 -0.67", "C -0.01 -2.93 -0.68", "H -1.23 -1.19 -0.97", "H -1.65 -0.47 0.97", "H -0.54 1.70 1.38", "H 0.41 1.59 -0.18", "H 1.58 -0.44 0.17", "H 1.20 -1.31 -1.38"], "landing_from_above": ["Al 1.99 -1.16 1.16", "C -1.31 2.17 0.70", "C -1.24 3.53 0.37", "C 1.17 -2.29 -0.81", "C 2.44 -2.88 -0.58", "C 2.56 0.13 -0.79", "C 3.71 -0.68 -0.57", "C 1.33 2.22 -0.48", "C 2.53 1.52 -0.46", "C 1.24 3.55 -0.05", "C -3.68 -0.70 0.36", "C -3.67 -2.12 0.15", "C -2.45 -2.85 -0.07", "C -2.53 0.04 0.69", "C -3.72 2.15 0.38", "C -2.51 1.45 0.63", "C -0.01 -4.30 -0.11", "C -1.26 -2.26 -0.50", "C -0.05 -2.95 -0.49", "H -1.26 -1.24 -0.85", "H -1.62 -0.47 0.97", "H -0.41 1.64 0.98", "H 0.44 1.71 -0.82", "H 1.79 -0.16 -1.46", "H 1.04 -1.48 -1.49"], "top_of_the_path": ["Al -0.91 -0.53 0.01", "C -1.38 2.23 1.02", "C -1.25 3.59 0.62", "C 1.25 -2.31 -1.02", "C 2.48 -2.87 -0.63", "C 2.55 0.07 -0.08", "C 3.70 -0.68 -0.27", "C 1.33 2.17 0.08", "C 2.53 1.46 0.00", "C 1.26 3.55 0.26", "C -3.69 -0.71 0.32", "C -3.64 -2.10 0.00", "C -2.46 -2.84 -0.32", "C -2.54 0.00 0.97", "C -3.70 2.16 0.43", "C -2.53 1.50 0.84", "C 0.02 -4.29 -0.43", "C -1.27 -2.20 -0.97", "C 0.03 -2.94 -0.84", "H -1.51 -1.93 -2.00", "H -2.44 -0.35 2.00", "H -0.52 1.74 1.47", "H 0.44 1.59 -0.09", "H 1.60 -0.42 0.08", "H 1.25 -1.32 -1.47"]}, "run_times": ["relaxation with r²SCAN+rVV10 in our DFT code (2 atoms): 4 s on 8 vCPUs (AMD EPYC).", "starting structures, relaxed by the learned potential PET-MAD-S 1.6 (74 atoms): 132 s on 4 vCPUs (AMD EPYC).", "r²SCAN+rVV10 relaxations in our DFT code, with searches for lower electronic states, 17 runs (74 to 75 atoms): 165 to 377 s each on 16 vCPUs (AMD EPYC).", "a search for resting places and paths, by the learned potential PET-MAD-S 1.6 (75 atoms): 685 s on 8 vCPUs (AMD EPYC).", "r²SCAN+rVV10 climbing elastic band in our DFT code, with a search for lower electronic states at its top, 2 runs (75 atoms): 733 to 1,142 s each on 16 vCPUs (AMD EPYC).", "single points in our DFT code, with searches for lower electronic states, by r²SCAN+rVV10, rev-vdW-DF2, RPBE, 5 runs (1 to 75 atoms): 286 to 500 s each on 16 vCPUs (AMD EPYC).", "HSE06+rVV10 single point in our DFT code, started from r²SCAN+rVV10's, with searches for lower electronic states, 4 runs (1 to 75 atoms): 26 to 47 s each on one H200.", "single points in our DFT code, with searches for lower electronic states, by r²SCAN+rVV10 (74 atoms): 133 s on 16 vCPUs (AMD EPYC).", "r²SCAN+rVV10 relaxation of the solid metal in our DFT code (1 atoms): 8 s on 8 vCPUs (AMD EPYC)."]}